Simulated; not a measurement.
{"formula": "Ca3GdSb3", "space_group": "Cc", "property": "refractive index and optical absorption", "method": {"name": "r²SCAN+rVV10 by independent particles, moved to HSE06's gap, without excitons, local fields, phonons or spin–orbit coupling", "program": "dft", "known_error": "We have no test on magnets, and in our tests on 54 other crystals with direct gaps over 1.2 eV, it missed the refractive index measured below the gap by 3% on average."}, "notes": ["In a magnet one shift for all transitions is crude, and those within an ion's own shell, which colour many such crystals, are missing. r²SCAN+rVV10 misplaces the f levels of Gd, so the transitions from or to them are unreliable.", "Spin–orbit coupling, which is left out, narrows the band gap by an estimated 0.18 eV, and may move the onsets by as much.", "The remaining notes are on the crystal's structure and ground state.", "Without spin–orbit coupling, a narrow gap in r²SCAN+rVV10 of a compound of Sb, Te, Hg or Tl can be too wide as well as too narrow.", "With spin–orbit coupling a gap in r²SCAN+rVV10 is usually too narrow, so it needn't be nearer the real one than the gap without.", "r²SCAN+rVV10 can choose the wrong magnetic order, or give one to a crystal that really has none."], "structure": {"cell": {"a": 9.401, "b": 13.217, "c": 8.162, "beta": 125.14}, "sites": [["Ca", "4a", 0, 0.0007, 0], ["Ca", "4a", 0.101, 0.2483, 0.2127], ["Ca", "4a", 0.3149, 0.1791, 0.8486], ["Gd", "4a", 0.0691, 0.4267, 0.854], ["Sb", "4a", 0.2431, 0.3794, 0.6043], ["Sb", "4a", 0.3162, 0.0608, 0.4823], ["Sb", "4a", 0.4287, 0.3106, 0.2246]], "relaxed_in": "r²SCAN+rVV10", "starting_structure": "a guess, made by putting other elements into another crystal's structure, and relaxing or resizing it with learned potentials"}, "values": {"refractive_index_at_long_wavelengths": 3.48, "electronic_permittivity": 12.1, "refractive_index_at_589_nm": 4.08, "refractive_index_at_589_nm_by_polarisation": {"nearly perpendicular to the ab plane": 3.91, "at 9° from a": 4.07, "along b": 4.25}, "birefringence_at_long_wavelengths": 0.078, "birefringence_at_589_nm": 0.34, "abbe_number": null, "onset_of_direct_absorption_at_1_per_μm_eV": 1.25, "onset_above_band_gap_eV": 0.36, "onset_of_direct_absorption_at_10_per_μm_eV": 1.59, "direct_absorption_at_589_nm_per_μm": 29, "efficiency_of_an_ideal_solar_cell_0.5_μm_thick_by_direct_absorption_percent": 20.7}, "ground_state": {"method": "r²SCAN+rVV10", "program": "dft", "energy_above_hull_meV_per_atom": 0, "magnetic_order": "antiferromagnetic"}, "notes_on_the_results": {"notes": ["Every transition is moved up by 0.25 eV, which makes the least direct gap 1.20 eV, as in HSE06. The band gap in HSE06 is 0.88 eV, and without phonons nothing is absorbed between the two.", "The transition across r²SCAN+rVV10's least direct gap, at Γ, is allowed: its Kane energy 2|p|²/m is 1.07 eV, as a mean over polarisations. That is summed over the 2 transitions within about 0.03 eV of the lowest. Another strong transition lies only 0.07 eV higher, and isn't counted.", "The polarisations' onsets lie close together: their spread, from where one reaches 1 per μm to where all do, is 0.03 eV.", "Up to 8 eV, the mean ε₂, smoothed by 0.1 eV, has a peak of 14 at 2.5 eV.", "Light of 589 nm lies above the direct gap, so the index there is the real part of a complex one, which we haven't tested and which can change fast with the wavelength. The mean index doesn't rise from 656 nm to 486, where it is 4.27 and 3.54, so it has no Abbe number.", "Sunlight (AM1.5G) offers 52.1 mA/cm² above the band gap of 0.88 eV, of which a film 500 nm thick on a mirror, with no reflection at its front, absorbs 38.1 by direct transitions. With only the radiative loss of a perfect absorber with that gap, a film's efficiency would be 20.7%. With so indirect a gap a real film also absorbs with a phonon's help, as silicon does, and could be far more efficient.", "The onsets share the error of HSE06's gap. In our tests on 27 semiconductors to which it gave under 1 eV, HSE06 missed the measured gap by 0.2 eV on average."]}, "run_times": {"this_property": ["HSE06 single point with band energies (14 atoms, 3×3×3 k-mesh, bands at 8 k-points, spin-polarised): 90 s on 16 vCPUs (AMD EPYC).", "PBEsol+U single point (14 atoms, 8 k-points, spin-polarised): 31 s on 4 vCPUs (Intel Xeon).", "HSE06 single point (14 atoms, 3×3×3 k-mesh, spin-polarised): 52 s on 16 vCPUs (AMD EPYC).", "r²SCAN+rVV10 single point with independent-particle optics (14 atoms, 96 k-points, 220 bands, k·p interpolation between the k-points, spin-polarised): 5.1 min on 16 vCPUs (Intel Xeon).", "r²SCAN+rVV10 single point with independent-particle optics (14 atoms, 96 k-points, 1 k-point for the optics, 77 empty bands, spin-polarised): 2.7 min on 16 vCPUs (AMD EPYC).", "Together these used 2.8 vCPU-hours."]}}